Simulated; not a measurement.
{"formula": "Ir2ZnB2", "space_group": "I4/mmm", "property": "phonon-limited electrical resistivity", "method": {"name": "Harmonic phonons and their coupling to the electrons by linear response in r²SCAN, without spin–orbit coupling, and then the Boltzmann equation, whose result our own script scales to the converged plasma energy", "program": "dft", "known_error": "In our tests it gave 0.35 to 1.6 times the measured resistivities of 37 compounds, and typically 0.85 times."}, "notes": ["The mesh of phonons stands for a supercell 12 Å wide. The electrons' smearing of 0.4 eV, with which the phonons were calculated, can hide a weak charge-density wave. For the sums over the Fermi surface, the phonons and their coupling were interpolated onto a much denser mesh.", "The resistivity that is given without an axis is the inverse of the conductivity's mean over directions, the mean free path is a mean too, and the plasma energy a root mean square.", "Spin–orbit coupling is left out, which may matter with Ir.", "In our tests on 20 superconductors, λ in r²SCAN was typically 1.5 times the value inferred from experiment."], "caution": "Some of these results are doubtful; see the notes after them.", "structure": {"cell": {"a": 2.967, "c": 12.607}, "sites": [["Ir", "4e", 0, 0, 0.3729], ["Zn", "2a", 0, 0, 0], ["B", "4d", 0, 0.5, 0.25]], "relaxed_in": "r²SCAN", "starting_structure": "a measured one from the Crystallography Open Database"}, "values": {"resistivity_300K_microohm_cm": 11, "resistivity_by_axis_300K_microohm_cm": {"a": 7.3, "c": 87}, "resistivity_rise_300K_percent_per_K": 0.4, "resistivity_77K_microohm_cm": 1.7, "resistivity_of_8nm_wire_along_best_of_three_axes_300K_microohm_cm": 28, "current_weighted_mean_free_path_300K_nm": 40, "drude_lifetime_300K_fs": 56, "electronic_thermal_conductivity_by_wiedemann_franz_300K_W_per_m_K": 70, "plasma_energy_eV": 2.9, "plasma_energy_by_axis_eV": {"a": 3.4, "c": 1.1}, "root_mean_square_fermi_speed_1e6_m_per_s": 0.54, "states_of_both_spins_at_fermi_level_per_eV_per_atom": 0.12, "electron_phonon_coupling_lambda": 0.11, "transport_electron_phonon_coupling": 0.09, "phonon_energy_below_which_half_of_the_transport_coupling_lies_meV": 16, "phonon_energy_below_which_half_of_the_resistivity_at_77K_lies_meV": 13}, "ground_state": {"method": "r²SCAN", "program": "dft", "energy_above_hull_meV_per_atom": 0, "magnetic_order": "none"}, "notes_on_the_results": {"notes": ["The ground state is a semimetal, whose bands overlap by under 0.5 eV, so the values depend strongly on where the functional puts the bands' edges. Two such crystals that we compared with measurements got only about a third of their measured resistivities.", "The density of states is averaged over much less than 0.1 eV, and a mean over that range differs from it.", "In μΩ cm, the resistivity is 1207 times the transport coupling, λ_tr, over the square of the plasma energy in eV, times 0.87 for how fully 300 K excites the phonons, and times 0.93 for the rest: the current favours the states that scatter least, and the bands change within kT of the Fermi level. The rise with temperature and the value at 77 K are by Ziman's formula, which at 77 K lay 10 to 80% above the full Boltzmann equation in our tests.", "The wire is a square one along a, the best of three directions at right angles, whose walls scatter every electron diffusely. Wires in other directions may differ: in our two tests on cubic metals, they gave up to 7% more in NiAl, and about twice as much in ReO₃.", "The mean free path isn't scaled to the converged plasma energy, and its convergence with the mesh for the Fermi surface wasn't checked. With an eighth of the points on the mesh for the Fermi surface, the resistivity comes out within 1%, and the wire's differs by 1%. The full mesh's density of states is within 3% of the converged one. The phonons' own mesh wasn't refined. The phonons were calculated directly at none of the wavevectors that would double the primitive cell, so an instability there could be missed."]}, "run_times": {"this_property": ["r²SCAN single point, 2 runs (5 atoms): 5 s (243 k-points) and 6 s (1,600 k-points) on 4 vCPUs (Intel Xeon).", "r²SCAN relaxation (5 atoms, 675 k-points, 4 steps): 7 s on 4 vCPUs (Intel Xeon).", "r²SCAN DFPT electron–phonon coupling with its ground state, Boltzmann resistivity and Eliashberg equations (5 atoms, 675 k-points, 25-point q-mesh, 12,800-point fine k- and q-mesh): 13 min on 16 vCPUs (AMD EPYC).", "Together these used 3.6 vCPU-hours."]}}